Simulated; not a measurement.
{"formula": "Ce6S5Cl", "space_group": "C2/m", "property": "band gap", "method": {"name": "HSE06, without phonons or spin–orbit coupling", "program": "dft", "known_error": "In our tests HSE06 left no gap in two magnets that are measured to have one of about 1 eV or more."}, "notes": ["The calculation keeps the crystal's symmetry, so it could miss a gap that needs orbitals or charges to order, or atoms to pair.", "The remaining notes are on the crystal's structure and ground state.", "r²SCAN leaves the 4f electron of trivalent Ce at the Fermi level, which can make an insulator a metal. A partly filled 4f shell has several states in r²SCAN, and a calculation can end in one that is up to 0.1 eV per atom above the lowest.", "r²SCAN can give a metal moments that are too large, or that the real one lacks, and can choose the wrong order."], "caution": "The crystal's structure or ground state is in some doubt; see the notes after the results.", "values": {"band_gap_eV": 0.0}, "structure": {"cell": {"a": 7.11, "b": 12.326, "c": 7.087, "beta": 109.5}, "sites": [["Ce", "4i", 0.2423, 0, 0.7553], ["Ce", "8j", 0.2429, 0.1715, 0.2429], ["S", "2a", 0, 0, 0], ["S", "4g", 0, 0.336, 0], ["S", "4h", 0, 0.167, 0.5], ["Cl", "2d", 0, 0.5, 0.5]], "relaxed_in": "r²SCAN", "starting_structure": "a calculated one from the Alexandria database"}, "ground_state": {"method": "r²SCAN", "program": "dft", "energy_above_hull_meV_per_atom": 10, "band_gap_eV": 0.0, "magnetic_order": "ferrimagnetic", "kind_of_order_is_decided_in_this_method": false}, "notes_on_the_results": {"notes": ["Neither spin has a gap at the Fermi level in HSE06.", "The remaining notes are on the crystal's structure and ground state.", "The magnetic order is undecided, since the lowest states are too close to rank with confidence."]}, "run_times": {"this_property": ["HSE06 single point with band energies, with its SCF unconverged (12 atoms, 4×4×4 k-mesh, bands at 8 k-points, spin-polarised): 69 s on 32 vCPUs (AMD EPYC).", "HSE06 single point with band energies (12 atoms, 4×4×4 k-mesh, bands at 8 k-points, spin-polarised): 1.7 h on 32 vCPUs (AMD EPYC).", "PBEsol+U single point, with its SCF unconverged, 3 runs (12 atoms, 8 k-points, spin-polarised): 2.6 to 6.1 min each on 4 vCPUs (AMD EPYC), summing to 13 min.", "HSE06 single point, with its SCF unconverged, 2 runs (12 atoms, 4×4×4 k-mesh, spin-polarised): 1.9 to 3.5 min each on 32 vCPUs (AMD EPYC).", "Together these used 58 vCPU-hours."]}}